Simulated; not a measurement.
{"formula": "MnIrZn2", "space_group": "P4/mmm", "property": "magnetocrystalline anisotropy and orbital moments", "method": {"name": "r²SCAN with spin–orbit coupling, in the projected form, by second variation, summed by tetrahedra", "program": "dft", "known_error": "On 20 ferromagnetic metals in our tests, given their measured structures and orders, it had the measured easy direction for 16 and the anisotropy constant within a factor of two for 10, but another order can reverse its sign. r²SCAN has no unique form for spins that can tilt. On 60 random magnets with small cells, in the DFT code but with smearing, older PAW data and coarser k-meshes, the spin–orbit part in its multicollinear form, which we trust less, differed from the projected form's by a median of 21%, and had the other sign for 6. In the projected form, second variation came within 10% of self-consistent runs for 56 of the 58 of those that had both."}, "notes": ["The anisotropy is for 0 K, and includes the dipolar energy. We haven't tested the orbital moments against measurements.", "The remaining notes are on the crystal's structure and ground state.", "r²SCAN can give a metal moments that are too large, or that the real one lacks, and can choose the wrong order."], "caution": "Some of these results are doubtful; see the notes after them.", "values": {"anisotropy_constant_MJ_per_m3": 0.15, "anisotropy_energy_meV_per_magnetic_atom": 0.051, "easy_axis": "b", "hard_axis": "a", "direction_is_clear_of_the_k_point_error": false, "orbital_moments_μB": {"spins along b": {"Mn": 0.036}, "spins along c": {"Mn": 0.052}}}, "structure": {"cell": {"a": 3.811, "c": 3.798}, "sites": [["Mn", "1a", 0, 0, 0], ["Ir", "1c", 0.5, 0.5, 0], ["Zn", "2e", 0, 0.5, 0.5]], "relaxed_in": "r²SCAN", "starting_structure": "a calculated one from the Alexandria database"}, "ground_state": {"method": "r²SCAN", "program": "dft", "energy_above_hull_meV_per_atom": 33, "magnetic_order": "antiferromagnetic"}, "notes_on_the_results": {"notes": ["In the calculated order, spins are opposed in 1/3 of the Mn–Mn pairs at 3.81 Å and in 2/3 at 5.38 Å. The real crystal's pattern can be another.", "Spin–orbit coupling is added to the collinear state by second variation. In r²SCAN the spin moments within atomic spheres are Mn ±3.80 μB.", "The easiest direction comes out as b. Spins along c cost 0.051 meV per magnetic atom more, and along a, the hardest, 0.108. The barrier between the first two is K = 0.149 MJ/m³, to within about 0.127 from the k-points and how they are summed. K is too near its error, so which direction is easier isn't settled. The order has less symmetry than the crystal, and this is for the domain whose spins are reversed by the shortest step along b and kept by that along a.", "In meV per magnetic atom, the energy along c less that along b is made of +0.148 from spin–orbit coupling in second variation with smearing, +0.003 from removing the smearing and −0.100 from the dipolar fields between the atoms (without a sample's shape). Half the change in each element's spin–orbit energy is Mn −0.433, Ir +0.715, Zn −0.063. That splits what two elements cause together equally between them, and would add up to the first part if second order were exact.", "Orbital moments are means over a site's atoms, projected on orthogonalised (Löwdin) atomic orbitals, in second variation, and positive where parallel to the atom's spin.", "The elements' parts nearly cancel, so second variation may be far off a self-consistent result.", "The dipolar part is summed over the spin density of the run without spin–orbit coupling. It leaves out each atom's field on itself, taking an atom to be all the points that lie nearest to it.", "In its projected form, r²SCAN sees the spin density only along the direction that is being tested, so a tilt of the spins away from that direction has no exchange field.", "By the DFT code's own check, second variation's spin–orbit part may be off even in sign, through terms of higher order in the coupling or too coarse a k-mesh.", "The finest k-mesh has 13,230 points. The directions' energies are summed on it by tetrahedra, which have no smearing but converge more slowly with the k-mesh. The density, the spin and orbital moments and the elements' shares have a Gaussian smearing of 0.1 eV. The PAW data and the cutoff, of 627 eV, are the defaults of the DFT code.", "The remaining notes are on the crystal's structure and ground state.", "The crystal lies 33 meV per atom above another structure of this formula, one built by analogy in space group Fm-3m.", "In its magnetic order, a distortion strains the crystal by up to 1.0%, which is averaged out in the structure that is given."]}, "run_times": {"this_property": ["r²SCAN single point (8 atoms, 490 k-points, spin-polarised): 72 s on 4 vCPUs (Intel Xeon).", "NumPy and SciPy, dipolar sum over the spin density: 8 s on 4 vCPUs (Intel Xeon).", "r²SCAN single point with force-theorem magnetic anisotropy, continued from the converged state, 2 runs (8 atoms, 490 k-points, spin-polarised): 11 min (3,920-point k-mesh for the non-self-consistent bands) and 27 min (13,230-point k-mesh for the non-self-consistent bands) on 4 vCPUs (Intel Xeon).", "Together these used 2.7 vCPU-hours."]}}